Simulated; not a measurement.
{"formula": "NdAuSb", "space_group": "P6_3/mmc", "property": "surface energy and work function", "of": {"face": "(1 0 -1 0)", "termination": "0.5 Nd (out of 2 Nd), with Au (out of AuSb) at 1.33 Å, Sb (out of AuSb) at 2.67 Å, 1.5 Nd (out of 2 Nd) at 4.00 Å and AuSb at 5.34 Å beneath it as cut"}, "method": {"name": "r²SCAN on a slab", "program": "our DFT code", "known_error": "In our r²SCAN tests, work functions were 0.2 eV too low on average and up to 0.7 (37 faces of 16 crystals), and five elements' mean surface energies within 21% of measurement; compounds' are untested."}, "notes": ["The surface stress is rough: in our test on one face of a metal, it went from 0.8 to 1.9 N/m with the mesh and the thickness.", "The cut isn't flat, but goes round some atoms.", "The cut breaks 15.4 Nd–Sb (3.25 to 3.56 Å), 10.3 Nd–Au (3.05 to 3.81 Å) and 5.1 Au–Sb (2.81 Å) bonds per nm², for the two new faces together.", "The slab is bare and stoichiometric. A learned potential (PET-OMat) chose its cut and starting positions, from which r²SCAN relaxed it, with its middle held. A reconstruction may have been missed, and no other thickness was tried.", "The values leave out spin–orbit coupling.", "The remaining notes are on the crystal's structure and ground state.", "Nd is calculated as trivalent, with its 4f electrons held in the core, so their moment and levels are left out. Its PAW file is pslibrary's, regenerated with an added f projector that was set by agreement with VASP.", "The ground state's values with spin–orbit coupling are our DFT code's without it, plus the changes that VASP finds in r²SCAN, since our DFT code can't add it with our PAW files that hold 4f electrons in the core."], "caution": "The crystal's structure or ground state is in some doubt; see the notes after the results.", "values": {"surface_energy_J_per_m2": 1.12, "work_function_eV": 2.86, "tensile_surface_stress_averaged_over_directions_N_per_m": 0.5, "outer_atoms_move_out_from_slab_middle_A": {"Nd": -0.44}}, "structure": {"cell": {"a": 4.621, "c": 16.819}, "sites": [["Nd", "2a", 0, 0, 0], ["Nd", "2b", 0, 0, 0.25], ["Au", "4f", "1/3", "2/3", 0.1618], ["Sb", "4f", "1/3", "2/3", 0.6103]], "relaxed_in": "r²SCAN", "starting_structure": "a measured one from the Crystallography Open Database", "slab": {"atoms": 36, "thickness_A": 12.0, "surface_cell": {"a": 4.62, "b": 16.82, "gamma": 90.0}}}, "ground_state": {"method": "r²SCAN", "program": "our DFT code", "energy_above_hull_meV_per_atom": 2, "magnetic_order_without_4f_moments": "none"}, "notes_on_the_results": {"notes": ["Another cut of this face gives 0.97 J/m².", "The remaining notes are on the crystal's structure and ground state.", "The ground state's bands, in r²SCAN, touch or overlap only slightly, and that functional can close a real gap."]}, "run_times": {"this_property": ["The learned potential PET-OMat, first guess at the structure, which DFT may not use (12 atoms): 11 s on 4 vCPUs (AMD EPYC).", "The learned potential PET-OMat, screening and relaxations of candidate slabs, 3 runs (at most 112 atoms): from 38 s (1 face) to 5.5 min (14 faces) on 16 vCPUs, summing to 8.2 min.", "Our DFT code, r²SCAN relaxation in a fixed cell, 6 runs (cell with vacuum): from 19 s (12 atoms, 64 k-points, 6 steps) to 3.9 min (72 atoms, 12 k-points, 6 steps) on 16 vCPUs (AMD EPYC), summing to 12 min.", "Our DFT code, r²SCAN single point, 9 runs: from 46 s (12 atoms, 816 k-points) to 3.2 min (72 atoms, 24 k-points, cell with vacuum) on 16 vCPUs (AMD EPYC), summing to 15 min.", "Our DFT code, r²SCAN single point, 2 runs (12 atoms): 46 s (576 k-points) and 64 s (144 k-points, cell with vacuum) on 4 vCPUs (AMD EPYC).", "Together these used 9.5 vCPU-hours.", "These runs were for 6 cuts of its faces together."]}}